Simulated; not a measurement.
{"material": "amorphous SiO₂/largely crystalline HfO₂ with an oxide layer of 75% Lu and 25% Al", "family": "dipole layers between amorphous silica and largely crystalline hafnia", "design": {"dopant": "Al", "codopant": "Lu", "share": 75}, "added_cations_1e14_per_cm2": {"Al": 1.81, "Lu": 5.44}, "method": "Learned potentials made this structure. NEP89 quenched the two films, and PET-MAD relaxed them, and then, with every mass set to 25 u, melted the middle of the stack at 5000 K, held it at 3200 K for 4.5 ps, cooled it to 1400 K in 9 ps and then to 100 K, and relaxed it. r²SCAN at 500 eV (PAW, Γ point, dipole correction) then relaxed it for up to 12 steps, towards 0.12 eV/Å. Atoms tagged 0 stayed where the potentials put them, and those tagged 2 moved as one body. The undoped stacks' and crystalline oxides' values were calculated beforehand in the DFT code, with the same PAW files. A threshold shift is the vacuum step of a blank, which is the same stack with a layer of HfO₂, less this stack's.", "check_against_measurements": "This method missed its check: for six elements, differences between mean shifts were 0.32 V off, where 0.25 was allowed and predicting no change gives 0.44. That supports a large change's direction, and not its size. The other quantities are unchecked. Measured with Al alone, in other stacks: +40 mV for each 10¹⁴/cm² (Suarez-Segovia et al., IEEE Electron Device Letters), and +0.12 V for 0.56 nm of its oxide (Zheng et al., IEEE Transactions on Electron Devices, 2022). No measured shift was compared for Lu.", "limits": "There is no silicon channel, gate metal or fixed charge, and the layer was put at the interface by hand. The potentials have no explicit long-range electrostatics. PET-MAD's energies favour large dipoles more than r²SCAN's do, so it probably exaggerates differences between layers. The slab's free faces can set its gap. The melt's height is fixed by an assumed volume for each oxide, which the added thickness mostly repeats.", "note": "This is one small glass. Its step scatters from glass to glass by 0.6 to 1.2 V, depending on the layer, so only the mean of many is a prediction. A state's shares are as the DFT code divides it among the atoms, and another division would give other shares.", "zero_of_the_shifts": "The blank only adds HfO₂ to HfO₂, which should shift nothing, yet its vacuum step lies 0.26 ± 0.05 V from that of the stack with no layer, for an unknown cause. So the zero of these shifts is unsure by about that much, and those from the blank were mostly more negative than the measured ones. This layer's mean shift is negative from the blank and positive from the stack with no layer, so the calculation doesn't show which way it moves a threshold.", "threshold_shift_of_all_cells_V": {"mean": -0.116, "standard_error": 0.075, "cells": 128, "mean_from_the_stack_with_no_layer": 0.149}, "r2SCAN": {"vacuum_step_hafnia_less_silica_eV": -1.388, "slab_gap_eV": 4.016, "highest_filled_state_shares": {"O": 0.95, "Si": 0.0, "Hf": 0.04, "Lu": 0.0, "Al": 0.01}, "lowest_empty_state_shares": {"O": 0.39, "Si": 0.0, "Hf": 0.61, "Lu": 0.0, "Al": 0.0}, "threshold_shift_V": -0.998, "largest_force_left_eV_per_angstrom": 0.053, "dopants": {"Al": {"effective_coordination_number": 4.87, "oxygen_bond_angstrom": 1.845, "share_of_its_oxygens_on_Si": 0.11, "share_of_its_oxygens_on_Hf": 0.89}, "Lu": {"effective_coordination_number": 5.24, "oxygen_bond_angstrom": 2.2, "share_of_its_oxygens_on_Si": 0.44, "share_of_its_oxygens_on_Hf": 0.64}}, "Si_O_Si_bridges": 42, "oxygens_on_one_Si": 12, "O_O_bonds": 0}, "structure_from_the_learned_potentials": {"cell_angstrom": [10.5, 10.5, 29.0], "elements": "O Si Si Si O O O Si O O O Si Si O Si O Si Si Si O Si O O Si O O O Si Si O O O O O Si O O Si O O Si O O O O Si O O Si O O O O Si O Si O O O Si Si O O Si O O O O O O O O Hf O O Hf O O O O Hf O O Hf Hf O Hf O O O Hf O Hf O O O O O Hf O Hf O O O Hf O O Hf O O Hf Hf O O Hf O O O O Hf Hf O O O O Hf O Hf O O Hf O O O Hf O O O Hf O Hf O O Hf O O O O Lu Lu Lu Lu Lu O Al O O O Al O Lu O O O", "tags": "11100011111001000110111001011001110001011000001100101011000001110010000121212211121221122211111221212111221211112122221122111122221211222222112111111111111111111111", "positions_angstrom": [[0.368, 4.261, 12.745], [9.769, 4.12, 11.575], [6.392, 7.379, 9.223], [1.159, 3.825, 6.034], [6.919, 7.622, 6.05], [6.469, 1.469, 6.271], [10.251, 4.262, 10.042], [7.138, 5.722, 11.724], [9.919, 0.622, 13.079], [7.817, 0.458, 11.25], [3.917, 9.906, 11.475], [8.874, 3.632, 6.359], [10.361, 4.846, 8.535], [5.914, 7.758, 15.12], [3.841, 4.795, 5.838], [1.033, 4.197, 7.621], [7.846, 0.888, 6.948], [7.052, 1.061, 9.931], [4.592, 9.732, 10.022], [4.77, 3.497, 5.439], [6.404, 6.32, 14.566], [10.093, 0.929, 10.314], [1.888, 3.376, 17.822], [8.081, 8.376, 6.933], [1.217, 0.791, 8.271], [6.698, 6.595, 12.993], [1.856, 8.238, 7.451], [2.469, 10.354, 12.06], [0.586, 10.441, 9.51], [8.982, 2.022, 6.653], [10.392, 9.069, 8.903], [10.478, 10.01, 15.553], [5.341, 8.302, 10.018], [5.189, 5.421, 15.169], [2.26, 1.358, 7.168], [3.602, 4.779, 7.437], [3.718, 9.927, 8.661], [9.232, 1.115, 11.671], [2.317, 4.683, 5.245], [6.84, 2.652, 10.104], [5.56, 3.224, 10.951], [7.567, 8.204, 8.493], [1.594, 2.268, 6.019], [10.159, 4.002, 5.408], [4.715, 6.122, 5.516], [6.066, 3.047, 6.322], [8.699, 5.29, 12.042], [5.606, 0.434, 9.855], [0.318, 7.854, 7.927], [0.245, 6.421, 8.7], [1.576, 10.053, 10.731], [8.157, 9.908, 6.392], [7.914, 0.285, 14.776], [4.162, 3.597, 8.379], [9.044, 2.709, 11.841], [1.836, 7.938, 13.971], [7.372, 3.883, 5.798], [3.384, 2.216, 7.98], [7.768, 0.681, 8.534], [3.17, 9.232, 7.285], [5.41, 7.195, 6.526], [4.316, 3.738, 9.977], [7.128, 6.443, 10.297], [9.478, 0.501, 14.709], [5.585, 6.609, 8.041], [2.811, 0.039, 6.392], [5.162, 2.185, 12.062], [9.612, 7.793, 6.806], [8.996, 4.578, 7.682], [4.389, 8.449, 6.594], [5.712, 3.369, 7.894], [2.066, 9.402, 13.308], [4.135, 0.03, 23.326], [2.088, 1.764, 15.88], [5.607, 0.031, 21.941], [2.602, 0.042, 19.621], [2.842, 8.788, 23.698], [8.127, 7.03, 21.747], [6.109, 4.524, 11.721], [6.958, 8.684, 20.061], [8.124, 10.367, 19.352], [8.131, 3.53, 21.748], [2.827, 5.615, 16.66], [4.135, 3.531, 23.329], [6.719, 5.284, 22.232], [1.195, 7.174, 18.159], [0.579, 5.286, 17.42], [5.602, 7.032, 21.939], [0.036, 1.78, 23.749], [0.036, 8.782, 23.751], [0.383, 1.758, 17.231], [6.88, 5.363, 20.128], [8.474, 3.793, 19.499], [7.448, 1.784, 19.822], [0.559, 4.413, 15.604], [2.882, 0.032, 21.74], [5.283, 8.78, 23.754], [1.568, 8.821, 20.183], [9.387, 3.53, 23.329], [9.056, 5.724, 18.005], [1.469, 5.285, 22.227], [9.976, 1.947, 15.355], [6.521, 10.318, 17.993], [9.528, 5.311, 20.336], [1.472, 1.783, 22.226], [0.351, 7.034, 21.936], [7.866, 5.9, 15.188], [6.722, 1.781, 22.234], [6.802, 6.772, 17.927], [6.976, 3.895, 18.134], [3.892, 7.007, 15.685], [8.459, 6.847, 19.707], [5.607, 3.532, 21.942], [2.015, 5.233, 19.977], [1.471, 8.783, 22.224], [0.356, 0.033, 21.935], [0.034, 5.282, 23.752], [5.28, 5.282, 23.755], [8.362, 8.511, 16.628], [2.884, 3.35, 19.607], [9.385, 7.032, 23.328], [8.133, 0.025, 21.748], [1.58, 1.791, 20.105], [4.528, 6.6, 18.935], [3.106, 3.563, 14.34], [5.511, 8.401, 18.582], [2.88, 3.533, 21.745], [9.39, 0.029, 23.328], [8.094, 5.284, 23.702], [8.096, 1.783, 23.703], [10.346, 8.711, 17.175], [2.84, 5.287, 23.698], [1.626, 10.433, 17.809], [4.648, 0.039, 14.88], [6.721, 8.782, 22.232], [2.876, 7.041, 21.742], [0.355, 3.534, 21.936], [2.844, 1.784, 23.697], [4.132, 7.033, 23.327], [5.284, 1.781, 23.754], [2.637, 7.16, 19.59], [4.001, 1.526, 19.23], [8.094, 8.781, 23.705], [3.336, 3.65, 16.291], [4.368, 8.705, 16.897], [9.952, 3.285, 18.207], [2.008, 8.259, 15.614], [9.51, 0.463, 18.037], [4.402, 1.896, 13.902], [2.852, 10.2, 15.948], [9.965, 5.707, 14.261], [6.453, 9.714, 15.745], [1.192, 2.718, 14.03], [3.974, 9.009, 19.612], [8.264, 6.731, 16.726], [3.181, 7.039, 13.846], [2.459, 1.31, 12.794], [0.482, 7.285, 13.496], [5.829, 5.272, 18.645], [9.377, 8.572, 19.082], [5.77, 2.124, 18.135], [4.918, 2.456, 16.19], [4.475, 4.01, 18.497], [10.158, 6.827, 16.191]]}, "structure_after_r2SCAN": {"cell_angstrom": [10.5, 10.5, 29.0], "elements": "O Si Si Si O O O Si O O O Si Si O Si O Si Si Si O Si O O Si O O O Si Si O O O O O Si O O Si O O Si O O O O Si O O Si O O O O Si O Si O O O Si Si O O Si O O O O O O O O Hf O O Hf O O O O Hf O O Hf Hf O Hf O O O Hf O Hf O O O O O Hf O Hf O O O Hf O O Hf O O Hf Hf O O Hf O O O O Hf Hf O O O O Hf O Hf O O Hf O O O Hf O O O Hf O Hf O O Hf O O O O Lu Lu Lu Lu Lu O Al O O O Al O Lu O O O", "tags": "11100011111001000110111001011001110001011000001100101011000001110010000121212211121221122211111221212111221211112122221122111122221211222222112111111111111111111111", "positions_angstrom": [[0.343, 4.308, 12.652], [9.719, 4.124, 11.533], [6.387, 7.382, 9.212], [1.159, 3.825, 6.034], [6.919, 7.622, 6.05], [6.469, 1.469, 6.271], [10.221, 4.238, 10.015], [7.074, 5.705, 11.676], [9.937, 0.602, 12.972], [7.8, 0.457, 11.218], [3.889, 9.899, 11.45], [8.874, 3.632, 6.359], [10.361, 4.846, 8.535], [5.782, 7.734, 15.006], [3.841, 4.795, 5.838], [1.033, 4.197, 7.621], [7.846, 0.888, 6.948], [7.032, 1.07, 9.91], [4.595, 9.732, 10.014], [4.77, 3.497, 5.439], [6.27, 6.307, 14.432], [10.074, 0.966, 10.25], [1.73, 3.372, 17.642], [8.081, 8.376, 6.933], [1.217, 0.791, 8.271], [6.578, 6.643, 12.869], [1.856, 8.238, 7.451], [2.441, 10.356, 12.016], [0.568, 10.446, 9.49], [8.982, 2.022, 6.653], [10.392, 9.069, 8.903], [10.405, 9.923, 15.358], [5.364, 8.313, 10.029], [5.067, 5.394, 15.026], [2.26, 1.358, 7.168], [3.602, 4.779, 7.437], [3.718, 9.927, 8.661], [9.215, 1.12, 11.604], [2.317, 4.683, 5.245], [6.845, 2.666, 10.07], [5.554, 3.208, 10.919], [7.567, 8.204, 8.493], [1.594, 2.268, 6.019], [10.159, 4.002, 5.408], [4.715, 6.122, 5.516], [6.066, 3.047, 6.322], [8.633, 5.28, 12.006], [5.591, 0.442, 9.819], [0.318, 7.854, 7.927], [0.245, 6.421, 8.7], [1.532, 10.033, 10.718], [8.157, 9.908, 6.392], [7.852, 0.245, 14.558], [4.162, 3.597, 8.379], [9.016, 2.708, 11.826], [1.75, 7.89, 13.801], [7.372, 3.883, 5.798], [3.384, 2.216, 7.98], [7.768, 0.681, 8.534], [3.17, 9.232, 7.285], [5.41, 7.195, 6.526], [4.314, 3.756, 9.971], [7.093, 6.367, 10.228], [9.42, 0.45, 14.567], [5.585, 6.609, 8.041], [2.811, 0.039, 6.392], [5.157, 2.106, 11.964], [9.612, 7.793, 6.806], [8.996, 4.578, 7.682], [4.389, 8.449, 6.594], [5.712, 3.369, 7.894], [2.041, 9.424, 13.292], [3.941, -0.009, 23.081], [1.997, 1.758, 15.751], [5.414, -0.008, 21.696], [2.478, -0.016, 19.383], [2.649, 8.748, 23.453], [7.934, 6.99, 21.501], [6.089, 4.472, 11.756], [6.786, 8.656, 19.818], [7.971, 10.314, 19.119], [7.937, 3.491, 21.502], [2.667, 5.576, 16.48], [3.941, 3.491, 23.083], [6.525, 5.244, 21.987], [1.036, 7.144, 17.966], [0.422, 5.243, 17.242], [5.408, 6.992, 21.693], [-0.158, 1.741, 23.504], [-0.158, 8.742, 23.506], [0.291, 1.726, 17.108], [6.695, 5.334, 19.887], [8.306, 3.765, 19.272], [7.296, 1.744, 19.579], [0.388, 4.383, 15.439], [2.688, -0.008, 21.495], [5.089, 8.74, 23.509], [1.413, 8.792, 19.939], [9.193, 3.491, 23.084], [8.898, 5.69, 17.8], [1.275, 5.246, 21.982], [9.88, 1.881, 15.25], [6.373, 10.302, 17.75], [9.349, 5.27, 20.129], [1.278, 1.743, 21.98], [0.157, 6.994, 21.691], [7.738, 5.885, 15.02], [6.528, 1.741, 21.989], [6.658, 6.755, 17.708], [6.822, 3.874, 17.892], [3.742, 6.974, 15.54], [8.286, 6.812, 19.484], [5.413, 3.492, 21.696], [1.86, 5.197, 19.739], [1.278, 8.744, 21.979], [0.162, -0.007, 21.69], [-0.16, 5.243, 23.506], [5.087, 5.243, 23.509], [8.235, 8.517, 16.466], [2.732, 3.307, 19.392], [9.191, 6.992, 23.083], [7.939, -0.015, 21.503], [1.414, 1.732, 19.842], [4.363, 6.565, 18.632], [2.99, 3.571, 14.199], [5.347, 8.375, 18.334], [2.686, 3.494, 21.499], [9.196, -0.011, 23.082], [7.9, 5.244, 23.457], [7.902, 1.744, 23.458], [10.243, 8.696, 17.032], [2.646, 5.248, 23.452], [1.502, 10.354, 17.58], [4.547, 0.037, 14.704], [6.527, 8.742, 21.986], [2.682, 7.001, 21.497], [0.161, 3.494, 21.691], [2.65, 1.744, 23.452], [3.938, 6.994, 23.082], [5.09, 1.741, 23.509], [2.489, 7.123, 19.358], [3.857, 1.492, 19.014], [7.9, 8.741, 23.459], [3.221, 3.624, 16.142], [4.17, 8.717, 16.699], [9.806, 3.248, 18.028], [1.874, 8.147, 15.45], [9.408, 0.395, 17.847], [4.348, 1.929, 13.801], [2.682, 10.152, 15.647], [9.856, 5.747, 14.111], [6.364, 9.706, 15.534], [1.08, 2.717, 13.914], [3.845, 8.945, 19.434], [8.142, 6.737, 16.538], [3.102, 7.008, 13.664], [2.41, 1.32, 12.71], [0.398, 7.295, 13.26], [5.679, 5.244, 18.388], [9.232, 8.535, 18.921], [5.643, 2.082, 17.931], [4.832, 2.464, 15.995], [4.327, 3.97, 18.291], [10.013, 6.821, 16.013]]}, "run_times": ["melt and quench of 2 cells with the learned potential PET-MAD, 64 runs (164 atoms): 2,341 to 5,345 s each on 4 vCPUs (AMD EPYC, Intel Xeon).", "r²SCAN relaxation, 128 runs (164 atoms): 129 to 1,800 s each on 16 vCPUs (AMD EPYC, Intel Xeon).", "HSE06 single point, 4 runs (164 atoms): 453 to 1,175 s each on 16 vCPUs (AMD EPYC, Intel Xeon)."]}